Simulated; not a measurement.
{"formula": "Ca3Pd6In2", "space_group": "Im-3m", "property": "orbital make-up of the electronic states", "method": {"name": "r²SCAN, with Löwdin's projections of the states", "program": "our DFT code", "known_error": "In our tests on 61 crystals, our DFT code and VASP agreed within 0.05 eV on a centre and 1 point on a share nine times in ten, but another choice of orbitals often changes a share by 10 to 60% of itself, and typically moves a centre by 0.1 eV, or by 0.3 for an early metal's d and 0.7 for a metal's p."}, "notes": ["Our DFT code projects the states on free atoms' orbitals, made orthogonal by Löwdin's method, and our own script averages over energy, so counts and shares are approximate.", "A shell's centre is the mean energy of the middle 80% of its filled states, over all its element's atoms, and its marks are the means around their 10% and 90% points. Its count includes its share of the bonds, so a formally empty shell has one too.", "Energies are from the Fermi level, and states are counted down to −12 eV, or −17 for In 5s and In 5p. A shell may have gaps between its marks, so its centre is a mean and needn't be a level. Weight in a distant band can pull a mark far out, and the centre too.", "Densities of states are of both spins, and are converged to about 5%, except beside narrow peaks and in dips. Those at the Fermi level are averaged over about 0.1 eV, so beside a steep edge they take in its tail.", "The rest of the states lies in shells that aren't named, such as most elements' outer s, or in no orbital, as between the atoms. Most metals' empty p shells aren't projected on, so their neighbours' counts and shares take in part of that weight.", "The empty d shell of Ca is projected on for the shares, and not for the counts.", "The d shell of Ca is wide enough to take in part of the neighbours' states, so its weight at the Fermi level can be too high.", "These states are calculated without spin–orbit coupling, which would split In 5p."], "values": {"filled_shells": {"Pd 4d": {"electrons_per_atom": 9.5, "centre_eV": -2.86, "lower_mark_eV": -4.2, "upper_mark_eV": -1.5}, "In 5s": {"electrons_per_atom": 1.4, "centre_eV": -5.81, "lower_mark_eV": -7.4, "upper_mark_eV": -1.1}, "In 5p": {"electrons_per_atom": 2.2, "centre_eV": -3.0, "lower_mark_eV": -4.7, "upper_mark_eV": -0.6}}, "states_at_the_fermi_level_per_eV_per_atom": 0.35, "mean_states_per_eV_per_atom_in_ranges_from_the_fermi_level": {"−1.5 to 0 eV": 0.5, "−0.3 to 0 eV": 0.34, "0 to 0.3 eV": 0.38, "0 to 1.5 eV": 0.5}, "shares_at_the_fermi_level_percent": {"In 5p": 24, "Pd 4d": 24, "Ca 3d": 23, "In 5s": 4, "the rest": 26}, "states_at_the_fermi_level_per_eV_per_atom_of_its_element": {"Ca 3d": 0.3, "Pd 4d": 0.15, "In 5s": 0.071, "In 5p": 0.47}}, "structure": {"cell": {"a": 9.738}, "sites": [["Ca", "12e", 0.307, 0, 0], ["Pd", "24h", 0, 0.3342, 0.3342], ["In", "8c", 0.25, 0.25, 0.25]], "relaxed_in": "r²SCAN", "starting_structure": "a calculated one from the Alexandria database"}, "ground_state": {"method": "r²SCAN", "program": "our DFT code", "energy_above_hull_meV_per_atom": 19, "magnetic_order": "none"}, "notes_on_the_results": {"notes": ["Within 1.5 eV of the Fermi level the density of states, per eV and atom and averaged over about 0.1 eV, is highest (1.78) at the lower end of that range. Within 1.5 eV of the Fermi level it is lowest (0.30) at −0.30 eV."]}, "run_times": {"this_property": ["Our DFT code, r²SCAN single point with density of states, 2 runs (22 atoms, 5×5×5 k-mesh, 10×10×10 k-mesh for the density of states): 27 to 72 s each on 16 vCPUs.", "Of these, the runs added for the analysis of the shells (methods run: r²SCAN) used 19 vCPU-minutes.", "Of these, the runs added for the analysis of the Fermi level (methods run: r²SCAN) used 7.2 vCPU-minutes.", "A calculation may also rest on runs that weren't added for it."]}}